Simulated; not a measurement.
{"formula": "K4ZnSi2O7", "space_group": "P-1", "property": "band gap", "method": {"name": "HSE06, without phonons or spin–orbit coupling, but for the values that name the coupling", "program": "dft", "known_error": "In our tests on crystals other than halides to which it gave 4 to 6 eV, HSE06 missed 14 measured band gaps by 0.4 eV on average, nearly always too narrow, and 28 edges of absorption by as much, either way."}, "notes": ["Coordinates of k are in the reciprocal axes of the conventional cell."], "values": {"band_gap_eV": 4.5, "gap_type": "indirect", "valence_top_at": "zone-boundary point k = (0, 0, 0.5)", "conduction_bottom_at": "Γ", "least_direct_gap_eV": 4.63, "least_direct_gap_at": "Γ", "band_gap_with_spin_orbit_eV": 4.49}, "structure": {"cell": {"a": 6.144, "b": 6.614, "c": 6.818, "alpha": 112.2, "beta": 100.99, "gamma": 105.27}, "sites": [["K", "2i", 0.19, 0.4375, 0.783], ["K", "2i", 0.414, 0.9512, 0.7122], ["Zn", "1a", 0, 0, 0], ["Si", "2i", 0.2803, 0.4283, 0.2743], ["O", "1h", 0.5, 0.5, 0.5], ["O", "2i", 0.0295, 0.2662, 0.2811], ["O", "2i", 0.2775, 0.6625, 0.2588], ["O", "2i", 0.3228, 0.2373, 0.0599]], "relaxed_in": "r²SCAN", "starting_structure": "a calculated one from the Open Quantum Materials Database"}, "ground_state": {"method": "r²SCAN", "program": "dft", "energy_above_hull_meV_per_atom": 74, "band_gap_eV": 3.36, "magnetic_order": "none"}, "notes_on_the_results": {"notes": ["The gap with spin–orbit coupling is HSE06's, less the 0.01 eV that the coupling takes from the gap in r²SCAN on this structure."]}, "run_times": {"this_property": ["HSE06 single point with band energies (14 atoms, 3×3×3 k-mesh, bands at 8 k-points): 51 s on 16 vCPUs (Intel Xeon).", "r²SCAN+SOC single point with band energies (14 atoms, 48 k-points, with a search for the band edges over many further k-points): 48 s on 16 vCPUs (Intel Xeon).", "Together these used 26 vCPU-minutes.", "Of these, the runs added for a study of the band edges with spin–orbit coupling (methods run: r²SCAN+SOC) used 13 vCPU-minutes.", "A calculation may also rest on runs that weren't added for it."]}}